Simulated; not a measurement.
{"formula": "LaAlO3", "space_group": "R-3c", "property": "the elastic constants, and the bulk, shear and Young's moduli, in HSE06+D3", "method": {"name": "small strains in HSE06, starting from the crystal as relaxed in HSE06+D3", "program": "dft", "run_in": "HSE06+D3", "as_run": ["There are no elastic constants in HSE06+D3. A strained cell's energy doesn't fit a stress that is linear in the strain, as happens near an instability. That was in r²SCAN+rVV10 at HSE06+D3's lattice, where the cells are first relaxed, so none was run in HSE06+D3."], "in_general": "The crystal is relaxed in HSE06, with D3 dispersion if its ground state is in HSE06+D3 or has layers, chains or molecules, and strained slightly along each independent direction, in its magnetic order. Each cell's atoms are relaxed on a coarse k-mesh, and r²SCAN's change of stress on a fine one corrects for that, except in magnetic, correlated or nearly gapless insulators. The moduli are Hill's means at 0 K. The DFT code relaxes the crystal and each strained cell's atoms, and gives the stresses. Our own scripts combine them and fit the constants."}, "structure": {"cell": {"a": 5.308, "c": 12.954}, "sites": [["La", "6a", 0, 0, 0.25], ["Al", "6b", 0, 0, 0], ["O", "18e", 0.4692, 0, 0.25]], "relaxed_in": "HSE06+D3", "starting_structure": "a measured one from the Crystallography Open Database"}, "values": {"bulk_modulus_in_HSE06+D3_in_GPa": null, "shear_modulus_in_HSE06+D3_in_GPa": null, "Young's_modulus_in_HSE06+D3_in_GPa": null}, "notes_on_the_results": {"notes": ["There are no elastic constants in HSE06+D3. A strained cell's energy doesn't fit a stress that is linear in the strain, as happens near an instability. That was in r²SCAN+rVV10 at HSE06+D3's lattice, where the cells are first relaxed, so none was run in HSE06+D3."]}, "run_times": {"this_calculation": ["r²SCAN+rVV10 relaxation in a fixed cell for the elastic constants, 5 runs (10 atoms, 6×6×6 k-mesh): from 6 s (3 steps) to 32 s (8 steps) on 16 vCPUs, summing to 67 s."]}}